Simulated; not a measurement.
{"formula": "Hf3NiSi3", "space_group": "C2/m", "property": "plasma frequency and Fermi velocity", "method": {"name": "r²SCAN", "program": "The DFT code and BoltzTraP2 26.3.1", "known_error": "In our tests on 28 metals, its plasma frequencies missed the measured ones by 13% in the median and were mostly too high, most of all in the magnets Fe and FeSn, at 1.7 and 2.6 times the measured."}, "notes": ["BoltzTraP2 interpolated the bands from 2008 irreducible k-points. The sums over the Fermi surface are at 300 K, without spin–orbit coupling. The plasma frequency is Drude's, unscreened. All electrons are taken to have one mean free path λ, which isn't calculated. Correlations that make electrons heavier are left out."], "values": {"plasma_frequency_eV": 2.61, "rms_fermi_velocity_1e5_m_per_s": 3.35, "resistivity_times_mean_free_path_1e-16_ohm_m2": 25.6, "lowest_plasma_frequency_eV": 2.44, "highest_plasma_frequency_eV": 2.86, "resistivity_times_mean_free_path_along_best_axis_1e-16_ohm_m2": 23.5, "resistivity_times_mean_free_path_along_worst_axis_1e-16_ohm_m2": 28.2}, "structure": {"cell": {"a": 9.717, "b": 3.809, "c": 12.788, "beta": 110}, "sites": [["Hf", "4i", 0.0208, 0, 0.3779], ["Hf", "4i", 0.1067, 0, 0.9202], ["Hf", "4i", 0.2474, 0, 0.2267], ["Ni", "4i", 0.2616, 0, 0.6044], ["Si", "4i", 0.3627, 0, 0.4569], ["Si", "4i", 0.3853, 0, 0.9243], ["Si", "4i", 0.4663, 0, 0.7653]], "relaxed_in": "r²SCAN", "starting_structure": "a calculated one from the Alexandria database"}, "ground_state": {"method": "r²SCAN", "program": "dft", "energy_above_hull_meV_per_atom": 0, "magnetic_order": "none"}, "notes_on_the_results": {"notes": ["The plasma frequency is 2.86 eV at 19° from a, 2.51 at 19° from the normal to the ab plane and 2.44 along b, with a root mean square of 2.61. On their own k-mesh, these sums have 0.37 states per eV and atom at the Fermi level.", "The resistivity times λ is 23.5 × 10⁻¹⁶ Ω m² at 19° from a, 25.7 along b and 28.2 at 19° from the normal to the ab plane, with a harmonic mean of 25.6."]}, "run_times": {"this_property": ["r²SCAN single point with band energies, 8 runs (14 atoms, 225 k-points): from 20 s (bands at 111 k-points) to 53 s (bands at 1,004 k-points) on 16 vCPUs (AMD EPYC), summing to 5.3 min.", "BoltzTraP2, band interpolation and Boltzmann transport, 4 runs (14 atoms, 6 bands): from 3 s (111 irreducible k-points) to 17 s (2,008 irreducible k-points) on 4 vCPUs (Intel Xeon), summing to 27 s.", "Together these used 86 vCPU-minutes."]}}